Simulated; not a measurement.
{"formula": "InNF", "space_group": "C2/m", "property": "phonon spectrum", "method": {"name": "harmonic phonons by finite displacements in r²SCAN+rVV10", "program": "Our DFT code for the forces and phonopy 4.13 for the interpolation, with our own scripts for the force constants and sums", "known_error": "In our tests of r²SCAN, 11 of 136 crystals with a measured structure had an imaginary mode, and in 7 crystals whose lowest mode was at 20i to 73i cm⁻¹, VASP's lay within 9 cm⁻¹ of it."}, "notes": ["The force constants are from frozen waves at 10 distinct wavevectors, on a superlattice that is at least 9 Å across.", "The LO–TO splitting is from Born charges and ε∞ found by perturbation theory in our DFT code with r²SCAN.", "The zone's boundary is listed only where a wave doubles the cell.", "The dispersion's lines are in the reciprocal axes of the conventional cell, and run from Γ up to the wave that doubles the primitive cell. A point with * is interpolated, which is least sure for the lowest branches, and can make a real mode imaginary. At ζ = 0 the longitudinal modes have their shift for that direction. On a superlattice under 10 Å across, a low mode with * can be off by half or more, as one was in our test of HfVGe.", "A negative frequency is an imaginary one.", "Wavevectors q are in the reciprocal axes of the conventional cell.", "The remaining notes are on the crystal's structure and ground state.", "The gap in r²SCAN+rVV10 is typically 20 to 30% too narrow, by our tests."], "caution": "Some of these results are doubtful; see the notes after them.", "structure": {"cell": {"a": 5.282, "b": 4.841, "c": 9.997, "beta": 102.45}, "sites": [["In", "4i", 0.1299, 0, 0.3362], ["N", "4g", 0, 0.3869, 0], ["F", "4i", 0.2563, 0, 0.5692]], "relaxed_in": "r²SCAN+rVV10", "starting_structure": "a calculated one from the Alexandria database"}, "values": {"has_imaginary_modes": true, "most_imaginary_frequency_cm-1": -97, "most_imaginary_at": "q = (1, 0, 0)", "highest_frequency_cm-1": 2391, "optical_frequencies_at_gamma_cm-1": [-36, 12, 30, 41, 43, 54, 69, 113, 141, 181, 182, 188, 264, 340, 2388], "frequencies_at_zone_boundary_cm-1": {"q = (1, 0, 0)": [-97, -51, -49, 56, 57, 58, 67, 77, 91, 91, 107, 118, 165, 169, 194, 247, 256, 2391], "q = (1, 0, 1/2)": [-96, -51, -43, 53, 59, 61, 67, 77, 90, 91, 107, 118, 165, 169, 194, 247, 256, 2391], "q = (0, 0, 1/2)": [-38, -9, 9, 9, 21, 27, 40, 43, 57, 66, 113, 141, 181, 183, 188, 264, 389, 2388], "q = (1/2, 1/2, 1/2)": [-10, 22, 36, 55, 59, 66, 67, 81, 131, 132, 134, 153, 163, 170, 188, 258, 271, 2389], "q = (1/2, 1/2, 0)": [-9, 22, 38, 54, 58, 68, 68, 81, 131, 131, 135, 153, 163, 170, 188, 258, 271, 2389]}, "dispersion_cm-1": {"(ζ, 0, 0)": {"ζ = 0": [-36, 0, 0, 0, 12, 30, 41, 43, 54, 69, 141, 181, 182, 188, 201, 264, 340, 2388], "ζ = 1/4*": [-51, 14, 18, 27, 30, 45, 54, 61, 68, 70, 135, 168, 172, 188, 202, 268, 307, 2388], "ζ = 1/2": [-75, 35, 39, 44, 45, 52, 61, 76, 76, 119, 123, 133, 174, 178, 190, 251, 266, 2389], "ζ = 3/4*": [-91, 20, 21, 49, 53, 58, 62, 78, 87, 98, 105, 141, 154, 172, 192, 234, 263, 2390], "ζ = 1": [-97, -51, -49, 56, 57, 58, 67, 77, 91, 91, 107, 118, 165, 169, 194, 247, 256, 2391]}, "(0, ζ, 0)": {"ζ = 0": [0, 0, 0, 12, 30, 41, 43, 54, 69, 113, 141, 181, 182, 188, 191, 264, 340, 2388], "ζ = 1/4*": [10, 20, 32, 43, 48, 50, 51, 58, 68, 107, 129, 163, 177, 190, 199, 268, 302, 2388], "ζ = 1/2": [-24, 23, 39, 53, 60, 65, 70, 70, 74, 106, 125, 153, 162, 170, 192, 248, 262, 2389], "ζ = 3/4*": [-55, -36, 40, 47, 59, 73, 75, 81, 85, 85, 115, 121, 160, 166, 190, 234, 257, 2390], "ζ = 1": [-97, -51, -49, 56, 57, 58, 67, 77, 91, 91, 107, 118, 165, 169, 194, 247, 256, 2391]}, "(0, 0, ζ)": {"ζ = 0": [-36, 0, 0, 0, 12, 30, 41, 43, 54, 70, 113, 141, 181, 182, 188, 264, 389, 2388], "ζ = 1/8*": [-37, -4, 3, 8, 12, 30, 41, 43, 54, 69, 113, 141, 181, 182, 188, 264, 389, 2388], "ζ = 1/4*": [-37, -7, 6, 11, 14, 29, 40, 43, 55, 68, 113, 141, 181, 182, 188, 264, 389, 2388], "ζ = 3/8*": [-38, -9, 8, 9, 19, 28, 40, 43, 56, 66, 113, 141, 181, 183, 188, 264, 389, 2388], "ζ = 1/2": [-38, -9, 9, 9, 21, 27, 40, 43, 57, 66, 113, 141, 181, 183, 188, 264, 389, 2388]}}, "density_of_states": {"bin_width_cm-1": 200, "percent_of_modes": [79, 11, 0, 0, 0, 0, 0, 0, 0, 0, 0, 6], "percent_imaginary": 4.6}, "mean_frequency_cm-1": null, "zero_point_energy_meV_per_atom": null, "vibrational_entropy_J_per_K_mol_atoms": null, "isochoric_heat_capacity_J_per_K_mol_atoms": null}, "ground_state": {"method": "r²SCAN+rVV10", "program": "our DFT code", "energy_above_hull_meV_per_atom": 143, "magnetic_order": "none"}, "notes_on_the_results": {"notes": ["There are imaginary modes at 10 of the 10 wavevectors that were calculated. The lowest calculated mode is 97i cm⁻¹ at the zone-boundary point q = (1, 0, 0). It has 100% of its kinetic energy on F, and moves the atoms mostly along b. F moves furthest. So the crystal would distort at 0 K, unless zero-point motion prevents it. Heat can make such a structure stable, which harmonic phonons can't show.", "The optical frequencies at Γ are without the shift of the longitudinal modes, which takes none above the highest.", "The sums over the modes don't count as values, since they need every mode to be real. With every imaginary mode, which is 4.6% of all, taken as a real one of the same size, the sums over the zone give a mean frequency of 239 cm⁻¹, a zero-point energy of 44.4 meV per atom, and at 298 K an entropy of 45.0 and a heat capacity of 22.8 J/(K·mol of atoms). The lowest gap in the spectrum runs from 206 to 232 cm⁻¹."]}, "run_times": {"this_property": ["Our DFT code, r²SCAN+rVV10 single point, 13 runs (6 atoms, 192 k-points): 8 to 27 s each on 4 vCPUs, summing to 3.2 min.", "Our DFT code, r²SCAN+rVV10 single point, 59 runs: from 5 s (12 atoms, 96 k-points) to 26 s (24 atoms, 48 k-points) on 16 vCPUs, summing to 12 min.", "Our DFT code, r²SCAN DFPT permittivity and Born charges with their ground state (6 atoms, 120 k-points, further k-points of its own for the field's response): 12 s on 16 vCPUs (AMD EPYC).", "phonopy, phonon spectrum and thermal properties from given force constants (6 atoms): 2 s on 4 vCPUs (Intel Xeon).", "phonopy, phonon density of states from given force constants (6 atoms): 1 s on 4 vCPUs (Intel Xeon).", "phonopy, phonon dispersion from given force constants (6 atoms): 1 s on 4 vCPUs (Intel Xeon).", "Together these used 3.4 vCPU-hours."]}}